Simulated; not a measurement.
{"formula": "Ti4Nb4Zn", "space_group": "I4/mmm", "property": "optical response and colour of a metal", "method": {"name": "r²SCAN", "program": "dft", "known_error": "In our tests on 21 metals, its reflectance near 633 nm missed the measured one by 4 percentage points in the median, but by 19 to 28 in copper, TiN and AuAl₂, and in an earlier test by 38 in VN."}, "notes": ["The spectrum is that of independent particles, without local fields or spin–orbit coupling. The free electrons' damping isn't calculated, but taken as 0.1 eV. The transitions between bands are smeared by 0.1 eV, and their lifetimes, which would smooth peaks and dips, are left out.", "A reflectance is a flat surface's at normal incidence, and the colour is that of its mirror reflection in daylight. They and ε are means over polarisations. The film is free-standing and has that mean ε, and the sunlight is AM1.5G. The sphere is far smaller than the wavelength, and a value for a range is a mean over photon energy. The dip is the lowest clear local minimum from 390 to 750 nm, and its place is only rough.", "The lowest plasmon is taken as the first energy at which ε₁ rises through zero with an ε₂ under 2, or under 5 if that zero is sharp. The strongest peak of energy loss can lie far higher. Over 8 eV ε₁ often grazes zero, so the plasmon can be many eV wide, and another zero could have counted. Its energy hasn't been tested against measurement."], "values": {"unscreened_plasma_energy_of_free_electrons_eV": 4.08, "least_unscreened_plasma_energy_over_polarisations_eV": 3.17, "polarisation_of_plasmon_and_onset": "along c", "lowest_plasmon_eV": 18.91, "interband_onset_eV": null, "reflectance_percent": {"450 nm": 53, "550 nm": 62, "633 nm": 63, "650 nm": 63}, "permittivity_at_633_nm": {"ε1": -6.8, "ε2": 26}, "dip_in_reflectance": {"wavelength_nm": 410, "reflectance_percent": 52}, "interband_ε2": {"0.5 eV": 104, "0.75 eV": 75, "1 eV": 52, "1.25 eV": 40, "1.5 eV": 36, "2 eV": 25, "3 eV": 17, "5 eV": 9.9}, "plasmonic_quality_−ε1/ε2_at_633_nm": 0.26, "colour_CIELAB": {"L*": 83, "a*": -1, "b*": 7, "C*": 8}, "sunlight_absorbed_by_an_opaque_piece_percent": 34, "daylight_through_a_10_nm_film_percent": 19, "width_of_hyperbolic_range_eV": 0.0, "absorption_of_a_small_sphere_in_water_um2_per_um3": {"400 to 700 nm": 13, "700 to 1350 nm": 3.6}, "mean_interband_ε2_from_800_to_2500_nm": 58}, "structure": {"cell": {"a": 9.448, "c": 3.419}, "sites": [["Ti", "8h", 0.3362, 0.3362, 0], ["Nb", "8i", 0.33, 0, 0], ["Zn", "2a", 0, 0, 0]], "relaxed_in": "r²SCAN", "starting_structure": "a calculated one from the Alexandria database"}, "ground_state": {"method": "r²SCAN", "program": "dft", "energy_above_hull_meV_per_atom": 27, "magnetic_order": "none"}, "notes_on_the_results": {"notes": ["The free electrons' plasma energy is 4.08 eV (3.2 across c and 5.5 along c). The plasmon is given for light polarised along c, where the crystal conducts best. That polarisation's ε₁ first rises through zero at 2.72 eV, but with an ε₂ of 18 that is too damped to count as a plasmon. The lowest zero that is sharp, or has little loss, is the plasmon at 18.91 eV.", "For light polarised along c, the ε₂ of the transitions between bands is already over 1 at 0.3 eV, the lowest energy that is looked at, so no onset is given. A clear window, in which it stays under 1 just above the plasmon, is looked for only where the plasmon lies under 5 eV.", "The absorption of a small sphere of it in water has no strong, clear peak between 0.5 and 5 eV, but rises to 44 μm² per μm³ by 5 eV. The sphere's plasmon needs ε₁ near −3.5 and a small ε₂."]}, "run_times": {"this_property": ["r²SCAN single point with independent-particle optics (9 atoms, 375 k-points, 145 bands, k·p interpolation between the k-points): 79 s on 4 vCPUs (AMD EPYC)."]}}